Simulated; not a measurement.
{"formula": "Zn2CrV3O8", "space_group": "R-3", "property": "relaxed structure and formation energy", "method": {"name": "r²SCAN+U (U = 1 eV on Cr and 1 eV on V)", "program": "dft", "known_error": "On oxides and halides with a U in our tests, it missed measured formation enthalpies by 0.03 eV per atom and volumes by 1% on average. Its competing phases and elements may have used any of our builds. Put on one zero, their energies agreed within 0.13 meV per atom in nine of ten, but about one magnetic run in fifty ended in another state."}, "notes": ["A learned potential took the relaxation's first steps, and DFT finished it. No distortion of lower symmetry was looked for, except any that an order of spins or orbitals brings, so the crystal may be unstable against one.", "The hull is built from a list of measured and predicted phases of these elements, in the same method. Most of those were relaxed by a learned potential and then loosely by DFT, which in a few left the potential's cell as it was.", "The energies of the metals with a U, and of O₂, F₂ and Cl₂, each have a shift that is fitted to measured formation enthalpies.", "A label such as O1 counts that element's sites, in the structure's order.", "The formation energy is relative to hcp Zn, Cr's fitted energy, V's fitted energy and O₂'s fitted energy.", "In our tests on oxides, the gap in r²SCAN with a U missed measured ones by 0.5 eV on average, and was about as often too wide as too narrow.", "r²SCAN+U can choose the wrong magnetic order, or give one to a crystal that really has none.", "With a U, an order of the d orbitals can distort a crystal far more than it really does."], "caution": "Some of these results are doubtful; see the notes after them.", "values": {"formation_energy_eV_per_atom": -2.318, "energy_above_hull_meV_per_atom": 2, "band_gap_eV": 1.2, "gap_is_direct": false, "least_direct_gap_eV": 1.34, "density_g_per_cm3": 5.21, "volume_Å3_per_atom": 10.55, "magnetic_order": "ferrimagnetic", "kind_of_order_is_decided_in_this_method": true, "net_moment_μB_per_formula_unit": 3.0, "dimensions_of_bonding": 3, "is_polar": false, "nearest_neighbours_Å": {"Zn–O": 1.96, "Cr–O": 2.0, "V–O": 2.0}, "neighbours": {"Zn": "4 O (3 at 1.96 and 1 at 1.98 Å) [ZnO₄ tetrahedron]", "Cr": "6 O at 2.00 Å [CrO₆ octahedron, angles 86 to 94°]", "V": "6 O (2 at 2.00, 2 at 2.01 and 2 at 2.06 Å) [VO₆ octahedron, angles 84 to 96°]", "O1": "1 Zn at 1.98 Å and 3 V at 2.01 Å", "O2": "1 Zn at 1.96 Å, 2 V at 2.00 and 2.06 Å and 1 Cr at 2.00 Å"}, "shortest_distances_of_other_pairs_Å": {"Cr–V": 2.97, "V–V": 2.97, "Zn–V": 3.48, "Zn–Cr": 3.48, "Zn–Zn": 3.63}, "lowest_mixture_of_other_formulas": [{"formula": "ZnV2O4", "space_group": "I4_1/a", "share_of_atoms": 0.75, "formation_energy_eV_per_atom": -2.34, "structure_is_from": "the Materials Project"}, {"formula": "ZnCr2O4", "space_group": "Fd-3m", "share_of_atoms": 0.25, "formation_energy_eV_per_atom": -2.261, "structure_is_from": "the Materials Project"}], "energy_above_that_mixture_meV_per_atom": 2}, "structure": {"cell": {"a": 5.936, "c": 14.521}, "sites": [["Zn", "6c", 0, 0, 0.3749], ["Cr", "3a", 0, 0, 0], ["V", "9d", 0.5, 0, 0.5], ["O", "6c", 0, 0, 0.2388], ["O", "18f", 0.0279, 0.5061, 0.7517]], "relaxed_in": "r²SCAN+U (U = 1 eV on Cr and 1 eV on V)", "before_relaxation": {"source": "a guess, made by putting other elements into another crystal's structure, and relaxing or resizing it with learned potentials", "space_group": "R-3m", "cell": {"a": 5.908, "c": 14.583}, "sites": [["Zn", "6c", 0, 0, 0.3745], ["Cr", "3a", 0, 0, 0], ["V", "9d", 0.5, 0, 0.5], ["O", "6c", 0, 0, 0.2397], ["O", "18h", 0.1523, 0.8477, 0.0851]]}}, "notes_on_the_results": {"notes": ["The crystal's structure is within 0.1 Å of space group R-3m.", "The crystal's relaxation began in space group R-3m with 14 atoms in the primitive cell, and didn't keep that symmetry.", "Through its 4 O, Zn shares corners with 3 Cr and 9 V. Through its 6 O, Cr shares edges with 6 V, and corners with 6 Zn. Through its 6 O, V shares edges with 2 Cr and 4 V, and corners with 6 Zn.", "Occupations of the d shells' natural orbitals, out of 1 for each spin, with U = 1 eV on Cr and 1 eV on V: Cr, majority 0.98 × 3, 0.30 × 2 and minority 0.24 × 2, 0.10 × 2, 0.09; V, majority 0.98, 0.95, 0.27, 0.24, 0.16 and minority 0.23, 0.21, 0.10, 0.08, 0.07.", "The electrons with a U may settle in several states, and this is the lowest that a search found in this cell. The orbitals with a U have less symmetry than the starting structure, and the atoms were free to follow.", "The band gap is indirect, from a point near k = (0.38, −0.35, 1.27) to the zone-boundary point k = (0.5, 0, 0.5). Both edges of the gap belong to the majority spin. The least direct gap within one spin lies at a point near k = (0.25, 0.2, 1.42). Here k is in the reciprocal axes of the conventional cell."]}, "run_times": {"relaxation_and_ground_state": ["The learned potential PET-OMat, first guess at the structure, which DFT may not use (14 atoms): 9 s on 4 vCPUs (Intel Xeon).", "r²SCAN+U single point, 12 runs: from 7 s (14 atoms, 4×4×4 k-mesh, light settings) to 24 s (28 atoms, 32 k-points, spin-polarised, light settings) on 4 vCPUs (AMD EPYC), summing to 2.8 min.", "r²SCAN+U single point, 4 runs (28 atoms, 32 k-points, spin-polarised, light settings): 14 to 19 s each on 16 vCPUs (AMD EPYC), summing to 67 s.", "r²SCAN+U search for the lowest filling of the orbitals, 3 runs (14 atoms, 16 k-points, spin-polarised, light settings): 11 s to 1.7 min each on 4 vCPUs (AMD EPYC), summing to 2.9 min.", "r²SCAN+U relaxation (14 atoms, 4×4×4 k-mesh, spin-polarised, 6 steps): 26 s on 4 vCPUs (AMD EPYC).", "r²SCAN+U relaxation, 6 runs (spin-polarised): from 7 s (14 atoms, 4×4×4 k-mesh, 2 steps) to 26 s (28 atoms, 32 k-points, 7 steps) on 16 vCPUs (AMD EPYC), summing to 96 s.", "r²SCAN+U single point with band energies, 3 runs (14 atoms, 7×7×7 k-mesh, spin-polarised): from 11 s (bands at 53 k-points) to 16 s (bands at 83 k-points) on 16 vCPUs (AMD EPYC), summing to 38 s.", "Together these used 79 vCPU-minutes."]}}